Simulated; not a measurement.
{"formula": "Sr2Pd6InSb", "space_group": "C2/m", "property": "electric field gradients and quadrupole couplings", "method": {"name": "r²SCAN", "program": "our DFT code", "known_error": "In our tests on 74 crystals, 83 quadrupole couplings of various elements lay typically 10% from the measured ones, and within 25% four times in five, though small ones can be far off."}, "notes": ["The gradients are for atoms at rest. Vzz is the tensor's principal value of largest size. A coupling is the size of eQVzz/h, for the isotope's tabulated quadrupole moment Q (Stone, IAEA, INDC(NDS)-0833, 2021). A site's number counts its element's sites in the structure's order.", "Spin–orbit coupling is left out, which can move the gradients at and beside In and Sb. In our tests it moved some heavy elements' by next to nothing, and Bi's in Bi₂Se₃ by over half."], "caution": "Some of these results are doubtful; see the notes after them.", "values": {"sites": {"Sr": {"Vzz_1e21_V_per_m2": 0.82, "asymmetry": 0.31, "isotope": "87Sr", "quadrupole_coupling_size_MHz": 6.08, "highest_NQR_line_MHz": 1.01}, "Pd1": {"Vzz_1e21_V_per_m2": -6.93, "asymmetry": 0.5, "isotope": "105Pd", "quadrupole_coupling_size_MHz": 111, "highest_NQR_line_MHz": 31.7}, "Pd2": {"Vzz_1e21_V_per_m2": -8.84, "asymmetry": 0.24, "isotope": "105Pd", "quadrupole_coupling_size_MHz": 141, "highest_NQR_line_MHz": 41.9}, "In": {"Vzz_1e21_V_per_m2": -24.8, "asymmetry": 0.15, "isotope": "115In", "quadrupole_coupling_size_MHz": 463, "highest_NQR_line_MHz": 77.0}, "Sb": {"Vzz_1e21_V_per_m2": -9.16, "asymmetry": 0.64, "Vzz_axis": "at 36° to its shortest bond (to Pd)", "isotope": "121Sb", "quadrupole_coupling_size_MHz": 120, "highest_NQR_line_MHz": 33.8}}}, "structure": {"cell": {"a": 12.593, "b": 5.603, "c": 9.08, "beta": 134.86}, "sites": [["Sr", "4i", 0.4657, 0, 0.2145], ["Pd", "4i", 0.1558, 0, 0.404], ["Pd", "8j", 0.2453, 0.2539, 0.7366], ["In", "2a", 0, 0, 0], ["Sb", "2c", 0, 0, 0.5]], "relaxed_in": "r²SCAN", "starting_structure": "a calculated one from the Alexandria database"}, "ground_state": {"method": "r²SCAN", "program": "our DFT code", "energy_above_hull_meV_per_atom": 104, "magnetic_order": "none"}, "notes_on_the_results": {"notes": ["By Löwdin's projections, Sb's p orbital along the axis of Vzz holds 1.18 electrons, and the two across it 1.15 each on average. These counts move charge from anions to cations, so they compare only between sites with like neighbours, and to about 0.03 electron. In our tests an imbalance of under 0.2 electron followed the gradient poorly.", "The gradient at Pd1 and Pd2 is what is left of large parts that cancel. In our repeats of gradients over 0.3 × 10²¹ V/m² that passed our other checks, our DFT code's and VASP's sizes differed by over a quarter at 3 of 36 sites of Pd and 12 of 55 of Pt.", "At Sr, Pd1, Pd2 and In, a coarser mesh of k-points may change the gradient by up to a quarter, or by 0.04 × 10²¹ V/m² where it is small."]}, "run_times": {"this_property": ["Our DFT code, r²SCAN single point with electric field gradients, 2 runs (10 atoms): 37 s (864 k-points) and 70 s (2,025 k-points) on 16 vCPUs (Intel Xeon).", "Our DFT code, r²SCAN single point (10 atoms, 384 k-points): 18 s on 16 vCPUs (Intel Xeon).", "Together these used 33 vCPU-minutes."]}}